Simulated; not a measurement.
{"formula": "ThRhBi", "space_group": "F-43m", "property": "spin–orbit splittings at the band edges", "method": {"name": "r²SCAN with spin–orbit coupling", "program": "dft", "known_error": "In our tests on 11 semiconductors with no atom heavier than tellurium, r²SCAN's split-off energies were typically 5% under the measured ones (in Carrier and Wei, arXiv:cond-mat/0403409), while its gaps are usually too narrow, and its spin splittings have had only one test against measurement (Sakano et al., arXiv:1205.3005)."}, "notes": ["The bands, and so the gap, were made self-consistent with spin–orbit coupling, with no atom moved.", "Coordinates of k are in the reciprocal axes of the conventional cell."], "caution": "The crystal's structure or ground state is in some doubt; see the notes after the results.", "values": {"r²SCAN_gap_without_the_coupling_eV": 0.76, "r²SCAN_gap_with_the_coupling_eV": 0.71, "valence_top_at": "near k = (0.01, 0.01, 0.01)", "conduction_bottom_at": "Γ", "valence_split_off_energy_eV": 0.39, "valence_spin_splitting_meV": 7, "conduction_spin_splitting_meV": 0, "conduction_spin_splitting_coefficient_α_eV_Å": "under 0.05"}, "structure": {"cell": {"a": 6.764}, "sites": [["Th", "4a", 0, 0, 0], ["Rh", "4c", 0.25, 0.25, 0.25], ["Bi", "4b", 0.5, 0.5, 0.5]], "relaxed_in": "r²SCAN+rVV10", "starting_structure": "a calculated one from the Alexandria database"}, "ground_state": {"method": "r²SCAN+rVV10", "program": "dft", "energy_above_hull_meV_per_atom": 0, "magnetic_order": "none"}, "notes_on_the_results": {"notes": ["Without the coupling, the valence edge at Γ is a threefold level. With it, the edge there is fourfold, counting spins, and a twofold level lies 394 meV lower, which is the split-off energy.", "Without the coupling, the conduction edge isn't a threefold level that lies clear of the other bands, so it gets no split-off energy.", "Spins at the valence edge: the band's two branches lie 7.0 meV apart. The edge lies 0.017 Å⁻¹ from Γ, where time reversal makes them meet, and 1.9 meV higher than the band there. At Γ the level is fourfold, or nearly, so no one linear coefficient describes it. In the directions that were tried, a step of 0.004 Å⁻¹ parts the two levels nearest the gap as an α of up to 0.13 eV Å would, which doesn't count.", "Spins at the conduction edge: the band's two branches lie within 1 meV of each other. Near Γ they have no splitting that is linear in k, or one with a coefficient under 0.05 eV Å.", "The remaining notes are on the crystal's structure and ground state.", "Spin–orbit coupling narrows the gap in r²SCAN+rVV10 little, if at all. In our tests on such compounds of Pb, Bi or Po, that gap was typically 20 to 30% narrower than HSE06's, which may itself be too wide."]}, "run_times": {"this_property": ["r²SCAN single point, 2 runs (3 atoms): 2 s (5×5×5 k-mesh) and 4 s (8×8×8 k-mesh) on 4 vCPUs (AMD EPYC).", "r²SCAN single point with band energies, 2 runs (3 atoms, 7×7×7 k-mesh): 3 s (bands at 2 k-points) and 6 s (bands at 68 k-points) on 4 vCPUs (AMD EPYC).", "r²SCAN+SOC single point with band energies (3 atoms, 6×6×6 k-mesh, with a search for the band edges over many further k-points): 11 s on 4 vCPUs (AMD EPYC).", "Together these used 1.7 vCPU-minutes."]}}